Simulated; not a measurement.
{"formula": "BaYGa2", "space_group": "P4/mmm", "property": "Bader charges", "method": {"name": "r²SCAN, with Bader's analysis of the density", "program": "our DFT code", "known_error": "In our tests on over 100 crystals, our DFT code's and VASP's mean charges of an element differed by 0.01 e in the median, and by about 0.3 e at most, in perchlorates, where our DFT code's match a calculation with all the electrons."}, "notes": ["A Bader charge is not an oxidation state: in a salt it's usually smaller, and in an alloy it also counts how the atoms share the space.", "Our own script averages the atoms' charges, and gives any maximum of the density on a bond between two like atoms of a non-metal or metalloid to those atoms.", "Electrons between the atoms, as in an electride, count as an atom's unless the density has a maximum there."], "structure": {"cell": {"a": 3.831, "c": 7.569}, "sites": [["Ba", "1a", 0, 0, 0], ["Y", "1b", 0, 0, 0.5], ["Ga", "2h", 0.5, 0.5, 0.3087]], "relaxed_in": "r²SCAN", "starting_structure": "a calculated one from the Alexandria database"}, "values": {"mean_charges_e": {"Ba": 1.1, "Y": 1.51, "Ga": -1.3}, "mean_basin_volumes_Å3": {"Ba": 29.2, "Y": 17.7, "Ga": 32.1}}, "ground_state": {"method": "r²SCAN", "program": "our DFT code", "energy_above_hull_meV_per_atom": 94, "magnetic_order": "none"}, "run_times": {"this_property": ["Our DFT code, r²SCAN single point with Bader charges (4 atoms, 1,960 k-points): 16 s on 4 vCPUs (AMD EPYC)."]}}